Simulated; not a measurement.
{"formula": "CeCu2Si2", "space_group": "I4/mmm", "property": "formation and cohesive energy", "units": {"formation energy": "eV per atom", "cohesive energy": "eV per atom"}, "notes": ["The measured volume is a single paper's, mostly at room temperature, and other papers' can differ from it by 1 or 2%.", "These energies are for 0 K, without zero-point motion, and without spin–orbit coupling unless their method names it.", "The starting structure is a measured one from the Crystallography Open Database, with 5 atoms in the primitive cell.", "Each ground state has the lowest of a few collinear magnetic orders, which needn't be the real crystal's.", "A method without structure_from relaxed the crystal itself. Its time sums all of its runs on this crystal, with any search of magnetic orders. A method with structure_from starts from that ground state, whose runs its time leaves out, and so does one with relaxed_again_from, which then relaxes the crystal by its own method. Runs on elements and free atoms, which many crystals share, are mostly left out too. Machines differ, so like runs' times can differ severalfold. K-points are counted before symmetry."], "calculated": {"the local density approximation": [{"method": "LDA", "program": "our DFT code", "notes": ["Its PAW files were made for PBE, and in tests two programs' LDA formation energies typically differed by 0.01 eV per atom, and by 0.02 in oxides."], "values": {"formation energy": -0.589}, "volume_above_measured_percent": -7.3, "magnetic_order": "none", "vCPU_hours": 0.47, "longest_run": "Our DFT code, LDA single point (10 atoms, 256 k-points, spin-polarised, light settings): 2.6 min on 4 vCPUs (Intel Xeon)"}], "GGAs": [{"method": "AM05", "program": "VASP 6.6.1", "values": {"formation energy": -0.618}, "volume_above_measured_percent": -5.1, "magnetic_order": "none"}, {"method": "BLYP", "program": "our DFT code", "values": {"formation energy": -0.459}, "volume_above_measured_percent": 5.2, "magnetic_order": "antiferromagnetic", "vCPU_hours": 6.5, "longest_run": "Our DFT code, BLYP single point (10 atoms, 576 k-points, spin-polarised): 6.0 min on 16 vCPUs (AMD EPYC)"}, {"method": "PBE", "program": "our DFT code", "values": {"formation energy": -0.576}, "volume_above_measured_percent": -1.1, "magnetic_order": "antiferromagnetic, undecided", "vCPU_hours": 1.3, "longest_run": "Our DFT code, PBE single point (5 atoms, 1,125 k-points, spin-polarised): 88 s on 16 vCPUs (Intel Xeon)"}, {"method": "PBEsol", "program": "our DFT code", "values": {"formation energy": -0.603}, "volume_above_measured_percent": -5.0, "magnetic_order": "none", "vCPU_hours": 0.7, "longest_run": "Our DFT code, PBEsol single point (10 atoms, 256 k-points, spin-polarised, light settings): 2.8 min on 4 vCPUs (Intel Xeon)"}, {"method": "revPBE", "program": "our DFT code", "values": {"formation energy": -0.569}, "volume_above_measured_percent": 0.7, "magnetic_order": "antiferromagnetic, undecided", "vCPU_hours": 1.1, "longest_run": "Our DFT code, revPBE relaxation (5 atoms, 512 k-points, spin-polarised, 5 steps): 81 s on 4 vCPUs (Intel Xeon)"}, {"method": "RPBE", "program": "our DFT code", "values": {"formation energy": -0.566}, "volume_above_measured_percent": 1.4, "magnetic_order": "antiferromagnetic, undecided", "vCPU_hours": 1.3, "longest_run": "Our DFT code, RPBE single point (10 atoms, 576 k-points, spin-polarised): 82 s on 4 vCPUs (AMD EPYC)"}], "GGAs with dispersion forces": [{"method": "BEEF-vdW", "program": "VASP 6.6.1", "values": {"formation energy": -0.554}, "volume_above_measured_percent": 0.9, "magnetic_order": "antiferromagnetic"}, {"method": "optB86b-vdW", "program": "VASP 6.6.1", "values": {"formation energy": -0.564}, "volume_above_measured_percent": -2.3, "magnetic_order": "antiferromagnetic, undecided"}, {"method": "optB88-vdW", "program": "VASP 6.6.1", "values": {"formation energy": -0.525}, "volume_above_measured_percent": -0.2, "magnetic_order": "antiferromagnetic, undecided"}, {"method": "PBE+D3", "program": "our DFT code", "values": {"formation energy": -0.592}, "volume_above_measured_percent": -5.2, "magnetic_order": "none", "vCPU_hours": 0.65, "longest_run": "Our DFT code, PBE+D3 single point (10 atoms, 256 k-points, spin-polarised, light settings): 2.5 min on 4 vCPUs (Intel Xeon)"}, {"method": "rev-vdW-DF2", "program": "VASP 6.6.1", "values": {"formation energy": -0.564}, "volume_above_measured_percent": -2.1, "magnetic_order": "antiferromagnetic, undecided"}, {"method": "revPBE+D3", "program": "our DFT code", "values": {"formation energy": -0.593}, "volume_above_measured_percent": -7.1, "magnetic_order": "none", "vCPU_hours": 0.55, "longest_run": "Our DFT code, revPBE+D3 single point (10 atoms, 256 k-points, spin-polarised, light settings): 3.2 min on 4 vCPUs (Intel Xeon)"}, {"method": "rVV10", "program": "VASP 6.6.1", "values": {"formation energy": -0.507}, "volume_above_measured_percent": 0.6, "magnetic_order": "none, undecided"}, {"method": "vdW-DF-cx", "program": "VASP 6.6.1", "values": {"formation energy": -0.582}, "volume_above_measured_percent": -3.6, "magnetic_order": "none, undecided"}, {"method": "vdW-DF2", "program": "VASP 6.6.1", "values": {"formation energy": -0.413}, "volume_above_measured_percent": 9.1, "magnetic_order": "antiferromagnetic, undecided"}, {"method": "vdW-DF3-opt2", "program": "VASP 6.6.1", "values": {"formation energy": -0.567}, "volume_above_measured_percent": -2.5, "magnetic_order": "antiferromagnetic, undecided"}], "meta-GGAs": [{"method": "r²SCAN", "program": "our DFT code", "values": {"formation energy": -0.612, "cohesive energy": 4.83}, "volume_above_measured_percent": -1.2, "magnetic_order": "antiferromagnetic", "vCPU_hours": 8.2, "longest_run": "Our DFT code, r²SCAN single point (10 atoms, 576 k-points, spin-polarised): 12 min on 16 vCPUs (Intel Xeon)"}, {"method": "r²SCAN", "program": "VASP 6.6.1", "values": {"formation energy": -0.616, "cohesive energy": 4.84}, "volume_above_measured_percent": -1.1, "magnetic_order": "antiferromagnetic, undecided"}, {"method": "r²SCAN+D3", "program": "our DFT code", "values": {"formation energy": -0.614}, "volume_above_measured_percent": -3.2, "magnetic_order": "antiferromagnetic", "vCPU_hours": 5.4, "longest_run": "Our DFT code, r²SCAN+D3 relaxation (10 atoms, 240 k-points, spin-polarised, 4 steps): 5.8 min on 16 vCPUs (Intel Xeon)"}, {"method": "r²SCAN+D4", "program": "our DFT code", "values": {"formation energy": -0.616}, "volume_above_measured_percent": -2.4, "magnetic_order": "antiferromagnetic", "vCPU_hours": 6.5, "longest_run": "Our DFT code, r²SCAN+D4 single point (10 atoms, 576 k-points, spin-polarised): 8.0 min on 16 vCPUs (AMD EPYC)"}, {"method": "r²SCAN+rVV10", "program": "our DFT code", "values": {"formation energy": -0.613, "cohesive energy": 5.06}, "volume_above_measured_percent": -2.2, "magnetic_order": "antiferromagnetic", "vCPU_hours": 4.5, "longest_run": "Our DFT code, r²SCAN+rVV10 single point (10 atoms, 576 k-points, spin-polarised): 3.4 min on 16 vCPUs (AMD EPYC)"}], "hybrid functionals": [{"method": "HSE06", "program": "our DFT code", "notes": ["Elemental Ce has several states of the f electrons in HSE06, and we haven't checked that the lowest is found. So a formation energy is less sure than usual."], "values": {"formation energy": -0.651}, "volume_above_measured_percent": 0.9, "magnetic_order": "antiferromagnetic, undecided", "vCPU_hours": 20, "longest_run": "Our DFT code, HSE06 relaxation (10 atoms, 108 k-points, spin-polarised, 5 steps): 20 min on 16 vCPUs (AMD EPYC)", "notes_on_the_results": {"notes": ["Its formation energy is from distorted fcc Ce (space group I4/mmm, ferromagnetic in the lowest state that our search found in HSE06), fcc Cu (space group Fm-3m) and Si (space group Fd-3m)."]}}, {"method": "HSE06+D3", "program": "our DFT code", "notes": ["Elemental Ce has several states of the f electrons in HSE06+D3, and we haven't checked that the lowest is found. So a formation energy is less sure than usual."], "values": {"formation energy": -0.712}, "volume_above_measured_percent": -4.5, "magnetic_order": "antiferromagnetic, undecided", "vCPU_hours": 24, "longest_run": "Our DFT code, HSE06+D3 relaxation (10 atoms, 108 k-points, spin-polarised, 5 steps): 42 min on 16 vCPUs (AMD EPYC)", "notes_on_the_results": {"notes": ["Its formation energy is from distorted fcc Ce (space group I4/mmm, ferromagnetic in the lowest state that our search found in HSE06+D3), fcc Cu (space group Fm-3m) and Si (space group Fd-3m)."]}}, {"method": "r²SCAN0", "program": "our DFT code", "notes": ["Elemental Ce has several states of the f electrons in r²SCAN0, and we haven't checked that the lowest is found. So a formation energy is less sure than usual."], "values": {"formation energy": -0.689}, "volume_above_measured_percent": 0.2, "magnetic_order": "antiferromagnetic, undecided", "vCPU_hours": 26, "longest_run": "Our DFT code, r²SCAN0 relaxation (10 atoms, 108 k-points, spin-polarised, 5 steps): 27 min on 16 vCPUs (AMD EPYC)", "notes_on_the_results": {"notes": ["Its formation energy is from distorted fcc Ce (space group I4/mmm, ferromagnetic in the lowest state that our search found in r²SCAN0), fcc Cu (space group Fm-3m) and Si (space group Fd-3m)."]}}, {"method": "r²SCANh", "program": "our DFT code", "notes": ["Elemental Ce has several states of the f electrons in r²SCANh, and we haven't checked that the lowest is found. So a formation energy is less sure than usual."], "values": {"formation energy": -0.667}, "volume_above_measured_percent": -0.2, "magnetic_order": "antiferromagnetic, undecided", "vCPU_hours": 19, "longest_run": "Our DFT code, r²SCANh relaxation (10 atoms, 108 k-points, spin-polarised, 4 steps): 17 min on 16 vCPUs (AMD EPYC)", "notes_on_the_results": {"notes": ["Its formation energy is from double hcp Ce (space group P6_3/mmc, ferrimagnetic in the lowest state that our search found in r²SCANh; r²SCANh puts this form 228 meV per atom lower than fcc Ce), fcc Cu (space group Fm-3m) and Si (space group Fd-3m)."]}}]}, "without_a_value": [{"methods": ["LAK in VASP", "SCAN in VASP", "MS2 in VASP"], "why": "It gave no result. The electrons settled in another state when the bands were calculated."}]}